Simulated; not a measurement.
{"formula": "Ba2AlMoO6", "space_group": "I4/mmm", "property": "refractive index and optical absorption", "method": {"name": "r²SCAN+U by independent particles, moved to HSE06's gap, without excitons, local fields, phonons or spin–orbit coupling", "program": "dft", "known_error": "We have no test on magnets, and in our tests on 54 other crystals with direct gaps over 1.2 eV, it missed the refractive index measured below the gap by 3% on average."}, "notes": ["In a magnet one shift for all transitions is crude, and those within an ion's own shell, which colour many such crystals, are missing.", "The onsets share the error of HSE06's gap. In our one test on a magnet of a 4d or 5d metal HSE06's gap was about 2 eV wider than the measured one, and in 44 magnetic insulators of 3d metals it missed by 0.7 eV on average.", "The remaining notes are on the crystal's structure and ground state.", "The gap in r²SCAN+U may be too narrow, but a U on Mo or W can also open a gap in a crystal that is really a metal.", "r²SCAN+U can choose the wrong magnetic order, or give one to a crystal that really has none.", "A U can give moments to a compound with one d electron that really has none, as it does the metal SrVO₃, and VO₂, whose ions really pair."], "caution": "Some of these results are doubtful; see the notes after them.", "values": {"refractive_index_at_long_wavelengths": 2.24, "electronic_permittivity": 5.01, "refractive_index_at_589_nm": 2.34, "refractive_index_at_589_nm_by_polarisation": {"across c": 2.3, "along c": 2.43}, "birefringence_at_long_wavelengths": 0.119, "birefringence_at_589_nm": 0.133, "abbe_number": null, "onset_of_direct_absorption_at_1_per_μm_eV": 3.11, "onset_above_band_gap_eV": 1.73, "onset_of_direct_absorption_at_10_per_μm_eV": 3.2, "direct_absorption_at_589_nm_per_μm": 0.17, "efficiency_of_an_ideal_solar_cell_0.5_μm_thick_by_direct_absorption_percent": 3.5}, "structure": {"cell": {"a": 5.653, "c": 7.846}, "sites": [["Ba", "4d", 0, 0.5, 0.25], ["Al", "2a", 0, 0, 0], ["Mo", "2b", 0, 0, 0.5], ["O", "4e", 0, 0, 0.2555], ["O", "8h", 0.2443, 0.2443, 0]], "relaxed_in": "r²SCAN+U (U = 2.7 eV on Mo)", "starting_structure": "a calculated one from the Alexandria database"}, "ground_state": {"method": "r²SCAN+U", "program": "dft", "energy_above_hull_meV_per_atom": 59, "magnetic_order": "antiferromagnetic"}, "notes_on_the_results": {"notes": ["Every transition is moved up by 0.53 eV, which makes the least direct gap 1.39 eV, as in HSE06. That is also its band gap.", "The transition across r²SCAN+U's least direct gap is forbidden or nearly so: its Kane energy 2|p|²/m is under 0.01 eV. The first transition at that point whose mean Kane energy is 1 eV or more lies 2.72 eV higher.", "Direct absorption that is under 1 per μm, but can still matter in a thick piece, begins at the least direct gap of 1.39 eV.", "The polarisations' onsets lie close together: their spread, from where one reaches 1 per μm to where all do, is 0.08 eV.", "Up to 8 eV, the mean ε₂, smoothed, has peaks of 2.0 at 3.3 eV, 5.3 at 4.3 eV and 5.2 at 4.9 eV.", "Light of 589 nm lies above the direct gap, so the index there is the real part of a complex one, which we haven't tested and which can change fast with the wavelength. The mean index rises by 0.1013 from 656 to 486 nm, for an Abbe number of 13.3, which doesn't count, since the crystal absorbs at or near those wavelengths.", "Sunlight (AM1.5G) offers 33.3 mA/cm² above the band gap of 1.39 eV, of which a film 500 nm thick on a mirror, with no reflection at its front, absorbs 3.6. With only the radiative loss of a perfect absorber with that gap, a film's efficiency would be 3.5%.", "The order of its spins splits polarisations that the given structure makes alike, so the spread of the onsets is unsure, and the birefringence may owe something to that order.", "HSE06 can hold up moments and open a false gap in a compound of a 4d or 5d metal that is really a metal, as many ruthenates and molybdates are."]}, "run_times": {"this_property": ["HSE06 single point with band energies (20 atoms, 32 k-points, bands at 1 k-point, spin-polarised): 28 s on 16 vCPUs (AMD EPYC).", "r²SCAN+U single point with independent-particle optics, 2 runs (20 atoms, 192 k-points, spin-polarised): 47 s (1 k-point for the optics, 56 empty bands) and 25 min (87 empty bands) on 16 vCPUs (AMD EPYC).", "Together these used 7.0 vCPU-hours."]}}